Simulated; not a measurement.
{"title": "The residual resistivity of TiN (rock salt) with H on sites of N, 12.0 for each 100 of all its sites, which is 24% of its N sites", "composition, at.%": {"Ti": 50.0, "N": 38.0, "H": 12.0}, "the perfect crystal": "TiN (rock salt), Fm-3m (225)", "series": ["The residual resistivity of TiN (rock salt) with H on sites of N", "The residual resistivity of TiN (rock salt) with defects, about 12 for each 100 of all the crystal's sites", "The residual resistivity of nitrides with H on sites of N, about 12 for each 100 of all the crystal's sites"], "method": "The Kubo–Greenwood formula, summed by our own script on the levels and velocities of plane-wave PAW DFT in VASP 6.6.1, in r²SCAN, PBEsol and LDA, all on structures that PBEsol relaxed at 520 eV on 2×2×2 k-points. Each method has one self-consistent run on each cell, on 8 other inequivalent k-points, at 400 eV, with a Gaussian smearing of 0.1 eV and the PBE PAW datasets H, N and Ti_pv. The runs have no spin, and no moments were tried. A periodic cell conducts perfectly by itself, so each one's conductivity, as a mean over directions, was summed with an added scattering rate η of 0.1 to 0.5 eV (a Lorentzian's half width), and fitted to 1/(ρ + aη) + cη. The result is the cells' mean ρ, and the extrapolation is our own. The atoms are at rest, so it leaves out phonons, as well as grain boundaries, surfaces, spin–orbit coupling and localisation beyond the cell.", "structures found by": "Three supercells of different shapes each had 104 Ti and 104 N sites. In each, 25 random N atoms were replaced by H. Each cell was shaken and relaxed on the learned potential PET-MAD, and PBEsol then relaxed its atoms and its cell. The disorder is frozen in, and wasn't annealed. We didn't calculate whether the crystal would hold so much, or would hold it in this form, so a real film may instead have other defects, clusters or a second phase.", "our tests": "We compared about 680 of our results with about 3 defects for each 100 sites, in PBEsol, with the dilute limit by another method and program, which they needn't match exactly. In hosts with ample carriers, about 530 defects with no spin gave a median of 0.99 times that limit, with four fifths between 0.78 and 1.22 times, and all between 0.3 and 2.5. Another 70 weak scatterers, whose limit is under 5 µΩ·cm, gave 0.8 to 2.3 times, and 34 that were run with spin 0.2 to 1.9. In semimetals and other hosts with few carriers, 46 gave 0.1 to 3.3 times. That leaves out the cases that we call unresolved and ten whose guests lay in another place, and no larger amount was compared. The functionals share these errors, so their spread is no bound on them.", "lab check": "This method narrowly passed its lab check on crystals. r²SCAN (or PBEsol, for three with moments) was off by a factor of 1.32 on average, where our limit for passing is 1.35, against the measured residual resistivities of 21 crystals with 2 to 26% of vacancies or solutes. It gave 0.6 to 1.3 times the measured value, but 3.5 times for one nitride whose perfect crystal is unstable. It put in the right order all ten pairs that differ only in amount, and whose measured values differ by over 20%. None had interstitials or exchanged atoms, and none was of NiAl, TiN, Ru, Mo, Rh or Ir.", "results": {"r²SCAN": {"the residual resistivity, in µΩ·cm": 144, "the same from each cell alone, µΩ·cm": [142, 130, 159], "the same from η of 0.2 to 0.6 eV, µΩ·cm": 144, "the same for the perfect crystal, which should give zero, µΩ·cm": 0.2, "states at the Fermi level, per eV and atom": 0.4, "the perfect crystal's states there": 0.41}, "PBEsol": {"the residual resistivity, in µΩ·cm": 142, "the same from each cell alone, µΩ·cm": [142, 130, 156], "the same from η of 0.2 to 0.6 eV, µΩ·cm": 143, "the same for the perfect crystal, which should give zero, µΩ·cm": 0.2, "states at the Fermi level, per eV and atom": 0.42, "the perfect crystal's states there": 0.42}, "LDA": {"the residual resistivity, in µΩ·cm": 142, "the same from each cell alone, µΩ·cm": [142, 130, 155], "the same from η of 0.2 to 0.6 eV, µΩ·cm": 143, "the same for the perfect crystal, which should give zero, µΩ·cm": 0.2, "states at the Fermi level, per eV and atom": 0.43, "the perfect crystal's states there": 0.42}}, "the methods' range, as % of their mean": 1, "the resistivity over the number of defects for each 100 of all the sites, µΩ·cm": {"r²SCAN": 12, "PBEsol": 12, "LDA": 12}, "the relaxed cells, in PBEsol": {"density, g/cm³": 5.26, "the perfect crystal's density, g/cm³": 5.51, "swelling over the perfect crystal with as many sites, % by volume (unsure by 0.5 points or more)": -0.6, "the largest principal strain of any cell against the perfect crystal, at equal volumes, % (unsure by up to 2 points)": 0.1, "rms move of the atoms from their sites, Å": 0.05, "shortest and typical distance from an atom of the first element to the nearest of the second, Å": {"H–H": [2.9, 2.94], "H–N": [2.89, 2.93], "H–Ti": [2.0, 2.07], "N–N": [2.94, 2.96], "N–Ti": [2.01, 2.04], "Ti–Ti": [2.83, 2.88]}}, "the first cell": {"vectors, Å": [[6.305, -8.401, 6.301], [-10.506, -6.304, -0.006], [4.199, -6.309, -10.508]], "atoms, Å": [["H", 8.41, -12.57, -2.12], ["H", -0.03, -16.77, -2.1], ["H", 0.0, -14.7, -4.25], ["H", 6.33, -10.5, -2.09], ["H", -2.09, -14.73, -2.15], ["H", -2.12, -16.82, -0.05], ["H", 2.06, -8.4, -4.21], ["H", 4.18, -6.31, -4.19], ["H", -0.01, -12.6, -2.1], ["H", 4.23, -10.51, 0.0], ["H", 4.23, -12.63, 2.1], ["H", 6.29, -10.52, 2.07], ["H", -2.07, -8.36, -4.21], ["H", 0.01, -8.4, -2.12], ["H", -6.37, -10.53, -2.11], ["H", 2.15, -10.51, 2.15], ["H", 0.04, -4.25, -2.11], ["H", 6.31, -16.86, -4.25], ["H", 8.45, -14.71, -4.19], ["H", -4.25, -6.27, 0.0], ["H", -8.41, -6.29, -0.01], ["H", -4.21, -8.37, 2.14], ["H", -2.1, -14.71, -6.27], ["H", -2.1, -12.63, -8.41], ["H", 0.0, -10.55, -8.4], ["N", -2.09, -16.81, -4.21], ["N", -2.1, -8.41, -8.4], ["N", 6.29, -14.7, -2.11], ["N", 2.1, -10.51, -6.31], ["N", 4.2, -8.41, -6.29], ["N", -4.2, -12.61, -6.31], ["N", 2.09, -12.62, -4.21], ["N", 4.21, -10.5, -4.21], ["N", -4.18, -14.71, -4.21], ["N", 2.07, -14.71, -2.1], ["N", 4.2, -12.6, -2.09], ["N", -4.21, -8.41, -6.3], ["N", 4.2, -14.69, 0.01], ["N", 6.31, -12.59, -0.02], ["N", -2.11, -10.52, -6.32], ["N", -0.01, -8.4, -6.31], ["N", 2.1, -6.3, -6.31], ["N", -6.31, -10.51, -6.32], ["N", -2.1, -12.61, -4.22], ["N", -0.01, -10.51, -4.21], ["N", -4.21, -10.51, -4.21], ["N", 2.08, -10.49, -2.11], ["N", 4.21, -8.4, -2.11], ["N", -4.2, -12.61, -2.11], ["N", -0.01, -14.71, -0.01], ["N", 2.1, -12.59, 0.0], ["N", -4.19, -14.72, -0.01], ["N", -4.19, -6.29, -4.21], ["N", -2.1, -14.72, 2.1], ["N", 0.0, -6.29, -4.21], ["N", 2.1, -4.2, -4.21], ["N", -6.31, -8.41, -4.21], ["N", -2.1, -10.51, -2.12], ["N", 2.1, -6.3, -2.11], ["N", -2.1, -12.62, -0.01], ["N", -0.01, -10.51, -0.02], ["N", 2.1, -8.41, -0.01], ["N", 4.2, -6.31, -0.01], ["N", -4.2, -10.52, -0.01], ["N", 0.02, -12.6, 2.1], ["N", 4.21, -8.42, 2.1], ["N", -4.19, -12.61, 2.1], ["N", -6.3, -6.3, -2.09], ["N", 2.11, -12.6, 4.2], ["N", 4.2, -10.51, 4.2], ["N", -4.21, -14.7, 4.21], ["N", -4.2, -8.42, -2.1], ["N", -2.09, -6.3, -2.11], ["N", -8.41, -8.41, -2.09], ["N", -2.12, -8.4, -0.01], ["N", 0.01, -6.3, -0.02], ["N", 2.11, -4.21, -0.01], ["N", -6.31, -8.4, -0.01], ["N", -2.11, -10.51, 2.1], ["N", -0.01, -8.41, 2.1], ["N", 2.09, -6.31, 2.1], ["N", -6.31, -10.5, 2.1], ["N", -2.09, -12.61, 4.2], ["N", 0.01, -10.52, 4.2], ["N", 2.09, -8.41, 4.2], ["N", 4.2, -6.3, 4.2], ["N", 0.0, -16.82, -6.31], ["N", -6.3, -4.22, 0.0], ["N", 0.0, -18.91, -4.2], ["N", -2.12, -4.21, 0.0], ["N", -0.01, -2.09, 0.01], ["N", -2.12, -6.3, 2.09], ["N", 0.0, -4.21, 2.1], ["N", -4.2, -14.71, -8.42], ["N", 2.09, -14.71, -6.31], ["N", 4.19, -12.61, -6.31], ["N", 6.3, -10.51, -6.31], ["N", 2.09, -16.81, -4.21], ["N", 4.2, -14.71, -4.22], ["N", 6.3, -12.6, -4.2], ["N", 2.09, -8.41, -8.4], ["N", 4.2, -6.3, -8.4], ["N", -4.2, -10.52, -8.41], ["N", -0.01, -12.61, -6.31], ["Ti", 6.32, -12.63, -6.28], ["Ti", 2.11, -18.87, -4.21], ["Ti", 4.14, -16.84, -4.21], ["Ti", 6.24, -14.63, -4.21], ["Ti", 8.4, -12.54, -4.25], ["Ti", 0.04, -12.62, -8.36], ["Ti", 2.13, -10.5, -8.42], ["Ti", 4.2, -8.4, -8.42], ["Ti", -2.09, -16.83, -6.32], ["Ti", 0.03, -14.71, -6.33], ["Ti", 2.06, -12.61, -6.32], ["Ti", 4.2, -10.5, -6.28], ["Ti", -0.01, -16.87, -4.26], ["Ti", 2.15, -14.7, -4.19], ["Ti", 4.2, -12.58, -4.2], ["Ti", 6.33, -10.51, -4.27], ["Ti", 0.03, -18.98, -2.12], ["Ti", 2.16, -16.82, -2.11], ["Ti", 4.18, -14.71, -2.1], ["Ti", 6.27, -12.66, -2.11], ["Ti", -4.25, -12.63, -8.36], ["Ti", -2.14, -10.45, -8.43], ["Ti", 0.0, -8.33, -8.35], ["Ti", 2.08, -6.39, -8.37], ["Ti", -4.27, -14.7, -6.32], ["Ti", -2.09, -12.56, -6.27], ["Ti", 0.0, -10.51, -6.25], ["Ti", 2.11, -8.42, -6.35], ["Ti", 4.19, -6.3, -6.35], ["Ti", -2.13, -14.73, -4.19], ["Ti", -0.01, -12.59, -4.26], ["Ti", 2.08, -10.57, -4.2], ["Ti", 4.29, -8.47, -4.2], ["Ti", -2.07, -16.78, -2.15], ["Ti", 0.02, -14.75, -2.02], ["Ti", 2.15, -12.6, -2.09], ["Ti", 4.13, -10.49, -2.18], ["Ti", 0.05, -16.81, 0.03], ["Ti", 2.08, -14.67, 0.0], ["Ti", 4.2, -12.62, -0.06], ["Ti", 6.33, -10.5, -0.05], ["Ti", -4.22, -10.53, -6.31], ["Ti", -2.12, -8.42, -6.36], ["Ti", 0.01, -6.27, -6.3], ["Ti", 2.11, -4.24, -6.25], ["Ti", -4.13, -12.62, -4.21], ["Ti", -2.11, -10.57, -4.21], ["Ti", -0.01, -8.41, -4.27], ["Ti", 2.05, -6.25, -4.18], ["Ti", -4.26, -14.67, -2.1], ["Ti", -2.13, -12.57, -2.1], ["Ti", -0.01, -10.47, -2.13], ["Ti", 2.16, -8.4, -2.05], ["Ti", 4.2, -6.36, -2.07], ["Ti", -2.1, -14.67, 0.07], ["Ti", 0.01, -12.6, 0.04], ["Ti", 2.02, -10.51, -0.09], ["Ti", 4.22, -8.38, 0.01], ["Ti", -2.06, -16.82, 2.2], ["Ti", 0.0, -14.71, 2.07], ["Ti", 2.07, -12.61, 2.08], ["Ti", 4.25, -10.48, 2.16], ["Ti", -6.3, -10.44, -4.28], ["Ti", -4.27, -8.41, -4.18], ["Ti", -2.08, -6.32, -4.18], ["Ti", 0.04, -4.21, -4.28], ["Ti", -4.14, -10.5, -2.12], ["Ti", -2.16, -8.4, -2.05], ["Ti", -0.01, -6.31, -2.13], ["Ti", 2.09, -4.19, -2.1], ["Ti", -4.19, -12.64, -0.03], ["Ti", -2.1, -10.5, -0.02], ["Ti", 0.0, -8.41, 0.06], ["Ti", 2.09, -6.31, -0.05], ["Ti", -4.19, -14.68, 2.07], ["Ti", -2.09, -12.6, 2.1], ["Ti", -0.07, -10.49, 2.1], ["Ti", 2.11, -8.37, 2.09], ["Ti", 4.2, -6.31, 2.1], ["Ti", -2.13, -14.72, 4.12], ["Ti", 0.04, -12.61, 4.23], ["Ti", 2.11, -10.49, 4.21], ["Ti", 4.19, -8.44, 4.13], ["Ti", -6.3, -8.32, -2.06], ["Ti", -4.17, -6.31, -2.17], ["Ti", -2.18, -4.19, -2.05], ["Ti", -0.01, -2.03, -2.02], ["Ti", -6.29, -10.49, 0.06], ["Ti", -4.21, -8.46, -0.07], ["Ti", -2.03, -6.31, -0.03], ["Ti", 0.0, -4.21, 0.05], ["Ti", -4.21, -10.55, 2.1], ["Ti", -2.06, -8.4, 2.08], ["Ti", -0.03, -6.32, 2.09], ["Ti", 2.12, -4.18, 2.1], ["Ti", -4.22, -12.62, 4.23], ["Ti", -2.12, -10.5, 4.21], ["Ti", 0.01, -8.42, 4.19], ["Ti", -8.41, -8.46, -0.02], ["Ti", -6.26, -6.3, -0.03], ["Ti", -4.22, -4.23, -0.04], ["Ti", -2.07, -2.18, -0.01], ["Ti", 10.47, -14.69, -4.19], ["Ti", -6.35, -8.43, 2.01]]}, "run_times": ["relaxations with the learned potential PET-MAD, and not DFT, 4 runs (208 atoms): 29 to 31 s each on 4 vCPUs (AMD EPYC).", "PBEsol relaxation, in VASP, 4 runs (208 atoms): 1,105 to 3,611 s each on 32 vCPUs (AMD EPYC).", "r²SCAN single point with optical matrix elements, in VASP, 6 runs (208 atoms): 1,681 to 2,467 s each on 32 vCPUs (AMD EPYC, Intel Xeon).", "PBEsol single point with optical matrix elements, in VASP, 6 runs (208 atoms): 1,604 to 2,740 s each on 32 vCPUs (AMD EPYC).", "LDA single point with optical matrix elements, in VASP, 6 runs (208 atoms): 1,145 to 2,684 s each on 32 vCPUs (AMD EPYC, Intel Xeon)."]}